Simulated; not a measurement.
{"formula": "CaLaAsTe", "space_group": "R3m", "property": "electric field gradients and quadrupole couplings", "method": {"name": "r²SCAN+rVV10", "program": "dft", "known_error": "In our tests on 74 crystals, 83 quadrupole couplings of various elements lay typically 10% from the measured ones, and within 25% four times in five, though small ones can be far off."}, "notes": ["The gradients are for atoms at rest. Vzz is the tensor's principal value of largest size. A coupling is the size of eQVzz/h, for the isotope's tabulated quadrupole moment Q (Stone, IAEA, INDC(NDS)-0833, 2021).", "Spin–orbit coupling is left out, which can move the gradients at and beside Te. In our tests it moved some heavy elements' by next to nothing, and Bi's in Bi₂Se₃ by over half.", "The remaining notes are on the crystal's structure and ground state.", "Without spin–orbit coupling, a narrow gap in r²SCAN+rVV10 of a compound of Sb, Te, Hg or Tl can be too wide as well as too narrow.", "With spin–orbit coupling a gap in r²SCAN+rVV10 is usually too narrow, so it needn't be nearer the real one than the gap without."], "structure": {"cell": {"a": 4.428, "c": 21.755}, "sites": [["Ca", "3a", 0, 0, 0], ["La", "3a", 0, 0, 0.4823], ["As", "3a", 0, 0, 0.7434], ["Te", "3a", 0, 0, 0.2449]], "relaxed_in": "r²SCAN+rVV10", "starting_structure": "a calculated one from the Alexandria database"}, "values": {"sites": {"Ca": {"Vzz_1e21_V_per_m2": 0.013, "asymmetry": 0.0, "isotope": "43Ca", "quadrupole_coupling_size_MHz": 0.012, "highest_NQR_line_MHz": 0.003}, "La": {"Vzz_1e21_V_per_m2": 1.98, "asymmetry": 0.0, "isotope": "139La", "quadrupole_coupling_size_MHz": 9.84, "highest_NQR_line_MHz": 2.11}, "As": {"Vzz_1e21_V_per_m2": 1.71, "asymmetry": 0.0, "Vzz_axis": "along c", "isotope": "75As", "quadrupole_coupling_size_MHz": 12.8, "highest_NQR_line_MHz": 6.42}, "Te": {"Vzz_1e21_V_per_m2": 0.62, "asymmetry": 0.0}}}, "ground_state": {"method": "r²SCAN+rVV10", "program": "dft", "energy_above_hull_meV_per_atom": 53, "magnetic_order": "none"}, "notes_on_the_results": {"notes": ["By Löwdin's projections, As's p orbital along the axis of Vzz holds 1.38 electrons, and the two across it 1.38 each on average. These counts move charge from anions to cations, so they compare only between sites with like neighbours, and to about 0.03 electron. In our tests an imbalance of under 0.2 electron followed the gradient poorly."]}, "run_times": {"this_property": ["r²SCAN+rVV10 single point with electric field gradients (4 atoms, 338 k-points): 13 s on 4 vCPUs (AMD EPYC).", "r²SCAN+rVV10 single point (4 atoms, 338 k-points): 16 s on 4 vCPUs (AMD EPYC).", "Together these used 1.9 vCPU-minutes."]}}